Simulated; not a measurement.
{"step": "CH2CO* → CH2C* + O*", "face": "Ru(10-11)", "about": "Part of a network of reactions for the thermal atomic layer deposition of Ru on itself. The slab was cut from the crystal at rev-vdW-DF2's lattice (a = 2.711, c = 4.276 Å), and is 6.5 Å thick, with its lowest 50% of atoms held. In rev-vdW-DF2 its surface energy is 10% above that of the lowest face that was tried, (0001). In rev-vdW-DF2's tests of this slab with Cl, CO and an adatom, a finer k-mesh than the energies' moved an energy of adsorption by up to 0.02 eV (1.0%), a wider cell (where the site was the same) by 0.008 eV (0.4%), and more held layers by 0.09 eV (4.8%), where the percentages are of those energies' mean size.", "method": "Plane-wave PAW DFT in our DFT code. rev-vdW-DF2 made the structures and vibrations, from starts that learned potentials proposed, and r²SCAN+rVV10, optB88-vdW and RPBE are single points on those structures. optB88-vdW is close kin to rev-vdW-DF2, so their agreement shows little, and RPBE has no dispersion, so it binds large fragments too weakly. A star marks what is adsorbed. Each fragment is alone in its cell on a clean face, where a film that grows is crowded and rough. Energies are electronic, with no zero-point energy unless they say so. The slab is Ru56, with its lowest 28 atoms held, in a cell of 0.93 nm² by 22.5 Å, with a dipole correction. Its k-mesh is 2×2 shifted for structures and 3×3 for energies, which are extrapolated from a Gaussian smearing of 0.2 eV. Each energy had a search for lower electronic states. rev-vdW-DF2's also tested for a magnet, and the other methods have spin only where it found one. Wavenumbers are with the slab held still, so by the reduced mass the stretch of a bond to one of its atoms is too low, by up to about half where that atom is much the lighter. Reactants and products are each at their lowest found, and apart, from runs that aren't among those timed here. Free molecules and solids were relaxed in rev-vdW-DF2 too, in cells and meshes of their own, and each method has one cutoff for them and the slab. Atoms count as bonded within 1.22 times the sum of their covalent radii plus 0.1 Å, and hollows of different stacking aren't told apart.", "search": "The learned potential PET-MAD began 18 scans and 40 guesses with the bonds half made, and refined the lowest, which it also tried at 24 other places. Another learned potential climbed from 32 copies of the lowest tops. DFT tried 3 of the lowest paths, and a lower one may exist. Moves between sites and conformers are taken to be faster than the step. One calculator jumped between all these structures, which is the likely cause of any warning on its trajectory's energy.", "known_errors": ["Against 15 barriers of small molecules on Ru, Rh, Ir and NiAl, derived from measurements (three are those of functionals that match molecular beams, one of them RPBE), the mean absolute error was 0.41 eV (46% of the mean size) in rev-vdW-DF2, 0.50 (55%) in r²SCAN+rVV10, 0.35 (39%) in optB88-vdW and 0.16 (18%) in RPBE. On average rev-vdW-DF2 put the 7 from the gas 0.56 eV (77%) too low, the 5 splittings on the surface 0.29 eV (31%) too low and the 3 recombinations 0.28 eV (22%) too high. In rev-vdW-DF2, 29 differences between them of over 0.2 eV (0.87 on average) were 58% off, and 86% had the right sign. So rev-vdW-DF2 missed our pass mark (0.2 eV and 25%, with differences under 50% off and 85% right in sign). RPBE met it. Trends between faces are barely tested. No measured case had a halogen, a precursor or a large ligand, or was on Mo or a silicide.", "A random 162 steps were searched again on PET-MAD alone, about three times as hard and from another seed. In rev-vdW-DF2 its top was over 0.1 eV lower (about 14% of a typical barrier) in 24, and that much higher in 11. Only 10 of the lower ones were converged saddles that lead to the products, and those were at most 0.5 eV lower.", "As a test of the program alone, VASP made r²SCAN+rVV10 single points on the same structures for 1099 steps of smaller fragments without spin. Its barriers differed from our DFT code's by a mean 0.004 eV (0.6% of their mean size), and by at most 0.03."], "outcome": "The top is a saddle that was converged on DFT's forces, with a negative curvature along its mode. DFT relaxations from its two sides gave the structures before and after it. Those could stop at 0.05 eV/Å, so either may be a shelf and no true minimum.", "top_above_the_reactants_eV": {"rev-vdW-DF2": 0.81, "r²SCAN+rVV10": 0.84, "optB88-vdW": 0.81, "RPBE": 0.85, "range": "0.04 eV, 5% of their mean size (0.03 eV without RPBE)"}, "top_above_the_free_molecule_eV": {"rev-vdW-DF2": -1.77, "r²SCAN+rVV10": -2.03, "optB88-vdW": -1.69, "RPBE": -0.65, "range": "1.38 eV, 90% of their mean size (0.34 eV without RPBE)", "signs": "agree"}, "reaction_energy_eV": {"rev-vdW-DF2": -0.86, "r²SCAN+rVV10": -0.91, "optB88-vdW": -0.79, "RPBE": -0.85, "range": "0.12 eV, 14% of their mean size (0.12 eV without RPBE)", "signs": "agree"}, "rates": {"about": "By transition-state theory, at kT/h over the highest in free energy of the top and the two sides, with no tunnelling, diffusion or count of equivalent paths. Where two fragments meet, a constant is per site, and is to be multiplied by both coverages. The adsorbate's atoms vibrate harmonically on a rigid slab, with imaginary modes and those under 50 cm⁻¹ raised to that, which understates the entropy of what is loosely bound.", "°C": [200, 300, 400], "forward": {"rev-vdW-DF2_zero_point_change_to_the_top_eV": -0.07, "rev-vdW-DF2_prefactor_over_the_top_at_300_°C_per_s": "1.2e+13", "log10_rate_constant_per_s": {"rev-vdW-DF2": [5.1, 6.6, 7.6], "r²SCAN+rVV10": [4.8, 6.3, 7.3], "optB88-vdW": [5.1, 6.6, 7.6], "RPBE": [4.7, 6.2, 7.3], "range": [0.4, 0.4, 0.3], "range_without_RPBE": [0.3, 0.3, 0.3]}}, "backward": {"rev-vdW-DF2_zero_point_change_to_the_top_eV": -0.01, "rev-vdW-DF2_prefactor_over_the_top_at_300_°C_per_s": "5.9e+12", "log10_rate_constant_per_s": {"rev-vdW-DF2": [-5.0, -1.8, 0.3], "r²SCAN+rVV10": [-5.9, -2.6, -0.3], "optB88-vdW": [-4.2, -1.2, 0.9], "RPBE": [-5.3, -2.1, 0.1], "range": [1.7, 1.4, 1.2], "range_without_RPBE": [1.7, 1.4, 1.2]}}, "from_the_gas": {"about": "Of an ideal gas that is trapped at every collision, and then either leaves or takes this step, on 15 sites a nm².", "collisions_per_site_and_s_at_10_Pa": [12000.0, 11000.0, 10000.0], "log10_chance_per_collision": {"rev-vdW-DF2": [0.0, 0.0, 0.0], "r²SCAN+rVV10": [0.0, 0.0, 0.0], "optB88-vdW": [0.0, 0.0, 0.0], "RPBE": [0.0, -0.1, -0.4], "range": [0.0, 0.1, 0.4], "range_without_RPBE": [0.0, 0.0, 0.0]}}}, "in_rev-vdW-DF2": {"apart": {"CH2CO*": "C to 1 Ru; C to 2 Ru; O to 2 Ru", "CH2C*": "C to 4 Ru; C to 1 Ru", "O*": "O to 3 Ru"}, "along_the_path": {"before": {"eV_against_the_top_on_the_structures_mesh": -0.79, "parting_C4–O5_Å": 1.37, "bonded": "C to 1 Ru; C to 2 Ru; O to 2 Ru"}, "top": {"eV_against_the_top_on_the_structures_mesh": 0.0, "parting_C4–O5_Å": 1.97, "bonded": "C to 1 Ru; C to 2 Ru; O to 2 Ru"}, "after": {"eV_against_the_top_on_the_structures_mesh": -1.46, "parting_C4–O5_Å": 4.14, "bonded": "C to 1 Ru; C to 3 Ru; O to 3 Ru"}}, "at_the_top": {"bonds_to_the_slab_Å": {"C1–Ru(s)": [2.28], "C4–Ru(s)": [1.94, 2.1], "O5–Ru(s)": [1.96, 1.96]}, "own_bonds_Å": {"C1–H2": 1.1, "C1–H3": 1.09, "C1–C4": 1.4}, "bader_charge_e": -1.04, "bader_charges_e": {"C1": -0.1, "H2": 0.05, "H3": 0.08, "C4": -0.28, "O5": -0.8}, "work_function_eV": {"clean": 5.2, "with_it": 4.97}, "d_band_centre_of_the_bonded_atoms_when_clean_eV": -1.38, "largest_move_of_a_slab_atom_Å": 0.11, "wavenumbers_cm-1": "464i 169 218 269 370 405 456 531 617 854 925 1275 1405 2987 3077", "structure_Å": "C1 0.00 0.00 2.03; H2 0.99 0.00 2.50; H3 -0.76 -0.58 2.57; C4 -0.37 1.07 1.22; O5 -2.32 0.96 1.35; Ru(s) -0.08 -0.45 -0.20; Ru(s) -0.10 2.34 -0.22; Ru(s) -2.76 -0.46 0.07; Ru(s) -2.75 2.40 0.08"}}, "notes": ["No barrier was sought between the gas and its adsorbed state."], "run_times": ["a search for a fragment's poses with the learned potential PET-MAD (61 atoms): 230 s on 16 vCPUs (AMD EPYC).", "a search for a step's saddles with the learned potential PET-MAD (61 atoms): 579 s on 16 vCPUs (Intel Xeon).", "rev-vdW-DF2 search for a saddle and its ends in our DFT code, with the learned potential PET-MAD choosing the steps (61 atoms): 913 s on 16 vCPUs (AMD EPYC).", "rev-vdW-DF2 relaxation of a slab in our DFT code (56 atoms): 27 s on 16 vCPUs (AMD EPYC).", "rev-vdW-DF2 single point on a slab in our DFT code, with a search for lower electronic states, 3 runs (56 to 61 atoms): 19 to 252 s each on 16 vCPUs (AMD EPYC).", "r²SCAN+rVV10 single point on a slab in our DFT code, with a search for lower electronic states, 2 runs (56 to 61 atoms): 134 to 260 s each on 16 vCPUs (AMD EPYC, Intel Xeon).", "optB88-vdW single point on a slab in our DFT code, with a search for lower electronic states, 2 runs (56 to 61 atoms): 45 to 104 s each on 16 vCPUs (AMD EPYC, Intel Xeon).", "RPBE single point on a slab in our DFT code, with a search for lower electronic states, 2 runs (56 to 61 atoms): 34 to 65 s each on 16 vCPUs (AMD EPYC, Intel Xeon).", "searches for saddles and their ends with a learned potential, and not DFT (61 atoms): 12 s on one shared H100.", "rev-vdW-DF2 force constants of an adsorbate by finite differences in our DFT code (61 atoms): 308 s on 16 vCPUs (AMD EPYC)."]}